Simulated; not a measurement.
{"material": "amorphous Ge₃₄As₃₀Te₂₂Se₁₄", "family": "selector and phase-change alloys", "design": {"base": "Ge", "second": "Se", "second_percent": 14, "third": "Te", "third_percent": 22, "fourth": "As", "fourth_percent": 30}, "nominal_atomic_percent": {"As": 30.0, "Ge": 34.0, "Se": 14.0, "Te": 22.0}, "method": "One cell of this glass, which learned potentials quenched from the melt and DFT then relaxed. One cell's values scatter about the glass's. The melts were cooled under a load, which was chosen to bring six trial glasses near their measured densities. So fast a quench leaves more disorder than a real glass has, and the composition may really crystallise or unmix. VASP then calculated the cells in r²SCAN+rVV10 at one k-point, without spin. A cell counts as relaxed if no force is over 0.15 eV/Å. A learned potential proposes how the ions follow a strain or a field, and directions in which it slides are pinned. That can leave one cell's modulus a fifth too high. The moduli are Voigt's averages, an upper bound. Neighbours are counted within 0.4 Å of the sum of their covalent radii but not across four-membered rings, and their means are over the atoms. The mean bond length averages each kind of bond's median. The formation energy is from the elements' crystals and molecules, whose runs had their own cutoff and k-meshes, with no correction. The electrons' responses are plain r²SCAN's. The spectrum is of independent electrons on a finer mesh, with the empty bands raised by HSE06's shift. Tauc's line is fitted where α is 100,000 to 400,000 per cm. The index is at 1550 nm, from that spectrum alone. The index leaves out the defects' absorption, below the Tauc gap or under 0.25 eV in r²SCAN. A nearly gapless cell's index can be a fifth from the others'.", "check_against_measurements": {"summary": "Against measurements on chalcogenide films and glasses, this method's mean error, and its root-mean-square error in a change, were: density 3% low and 4% (32 cases, and 1 with no value); Young's modulus 14% low and 20% (32 cases); index 7% high and 11% (18 cases); dielectric constant κ 4% high and 24% (8 cases, and 2 with no value); Tauc gap 22% low and 29% (27 cases). Over amorphous materials of all sorts, they were 1% high and 2% for 50 bond lengths, and 1% high and 13% for 53 coordination numbers. Between like materials the Tauc gap did no better than predicting no change. There were too few cases to judge dielectric constant κ. No formation energy or thermal conductivity was compared.", "properties": {"density": {"bar": "met", "least_change_taken_as_resolved": "10%"}, "Young's modulus": {"bar": "missed, with an error in a change of 20%, against a bar of 13% and 44% for predicting no change", "least_change_taken_as_resolved": "22%"}, "refractive index": {"bar": "missed, with an error in a change of 11%, against a bar of 3.5% and 22% for predicting no change", "least_change_taken_as_resolved": "13%"}, "mean bond length": {"bar": "missed, with an error in a change of 2.7% among films, against a bar of 2% and 22% for predicting no change", "least_change_taken_as_resolved": "4%"}, "mean coordination number": {"bar": "missed, with an error in a change of 13% (15% among films), against a bar of 10% and 69% for predicting no change", "least_change_taken_as_resolved": "17%"}}, "failed": {"Tauc gap, between like materials": "an error in a change of 29%, against a bar of 9% and 24% for predicting no change"}}, "atoms_in_the_cell": {"As": 30, "Ge": 34, "Se": 14, "Te": 22}, "density_g_per_cm3": 5.099, "youngs_modulus_gpa": 31.687, "mean_coordination": 3.0, "mean_bond_length_angstrom": 2.535, "formation_energy_ev_per_atom": 0.033, "bulk_modulus_gpa": 22.35, "shear_modulus_gpa": 12.537, "failures": [], "structure_from_the_learned_potential": {"cubic_cell_side_angstrom": 14.124, "positions_angstrom": {"As": [[2.593, 10.991, 9.445], [1.782, 6.342, 0.93], [10.708, 10.566, 5.898], [11.681, 2.679, 8.422], [11.889, 0.207, 2.07], [1.555, 4.766, 13.03], [11.661, 10.442, 2.576], [5.605, 10.959, 11.771], [2.382, 9.504, 12.584], [8.896, 9.211, 6.779], [12.41, 0.135, 5.825], [11.809, 8.851, 4.477], [8.467, 8.103, 12.19], [9.756, 11.496, 3.832], [13.656, 13.152, 9.152], [2.493, 2.637, 13.853], [0.379, 7.982, 12.468], [2.548, 4.029, 3.803], [5.549, 10.68, 8.162], [6.914, 11.057, 6.078], [3.697, 5.538, 2.314], [2.25, 11.762, 7.116], [12.549, 2.552, 5.011], [11.415, 2.516, 2.794], [10.195, 9.005, 8.838], [3.318, 8.257, 6.804], [12.416, 8.93, 11.335], [1.762, 13.486, 11.973], [7.113, 11.601, 9.901], [0.604, 11.657, 10.772]], "Ge": [[13.957, 12.934, 1.042], [6.318, 4.226, 4.683], [8.688, 0.831, 4.653], [1.835, 3.34, 7.828], [6.952, 5.074, 2.376], [7.162, 6.836, 0.367], [2.679, 14.066, 7.703], [4.239, 13.051, 12.249], [10.67, 3.528, 6.345], [10.852, 7.332, 12.451], [8.071, 9.268, 10.039], [10.848, 0.465, 7.753], [1.759, 8.846, 8.594], [4.387, 2.569, 5.027], [13.876, 11.707, 7.073], [2.804, 5.898, 5.993], [13.318, 3.998, 13.227], [6.45, 10.473, 2.114], [10.753, 13.666, 4.161], [10.412, 1.652, 13.212], [4.275, 11.772, 1.755], [3.463, 7.613, 13.745], [4.349, 4.061, 0.44], [2.566, 0.753, 10.09], [5.431, 12.88, 5.199], [7.78, 3.858, 12.791], [10.201, 3.509, 10.199], [1.495, 2.699, 2.006], [9.195, 10.032, 13.461], [10.481, 6.564, 8.775], [8.583, 3.257, 4.982], [11.466, 5.01, 11.807], [13.921, 9.826, 5.304], [8.622, 7.23, 5.008]], "Se": [[6.712, 6.098, 6.095], [4.596, 13.751, 0.409], [1.386, 1.463, 6.424], [13.62, 9.239, 7.872], [5.018, 0.072, 7.223], [5.364, 8.413, 1.029], [9.977, 3.879, 13.985], [6.71, 0.027, 3.571], [12.562, 5.922, 9.737], [13.648, 11.636, 3.192], [8.64, 5.176, 9.465], [0.691, 5.245, 7.106], [1.292, 2.765, 10.066], [3.45, 12.53, 3.902]], "Te": [[5.942, 9.252, 4.482], [8.942, 8.827, 1.708], [5.008, 5.746, 12.606], [4.33, 3.933, 7.465], [11.136, 12.86, 9.672], [11.248, 7.267, 0.881], [2.02, 10.551, 0.905], [1.907, 8.417, 4.595], [9.563, 14.044, 0.805], [11.021, 6.119, 6.267], [11.623, 10.906, 12.913], [8.325, 0.293, 7.2], [6.024, 8.174, 8.864], [1.747, 6.992, 10.427], [6.595, 2.774, 0.934], [7.461, 11.974, 13.368], [0.87, 0.428, 2.956], [5.01, 1.083, 10.952], [9.492, 4.971, 3.174], [8.653, 1.585, 11.247], [12.962, 1.445, 12.658], [13.277, 4.145, 1.808]]}}, "structure_relaxed_by_dft": {"cubic_cell_side_angstrom": 14.112, "positions_angstrom": {"As": [[2.591, 11.026, 9.358], [1.748, 6.278, 0.941], [10.744, 10.382, 5.827], [11.764, 2.717, 8.404], [11.976, 0.119, 2.035], [1.543, 4.704, 13.001], [11.585, 10.39, 2.472], [5.623, 10.973, 11.833], [2.394, 9.464, 12.554], [8.863, 9.148, 6.74], [12.405, 0.163, 5.802], [11.912, 8.745, 4.321], [8.435, 8.071, 12.183], [9.738, 11.447, 3.844], [13.65, 13.248, 9.34], [2.445, 2.577, 13.835], [0.359, 7.963, 12.47], [2.471, 3.964, 3.883], [5.489, 10.665, 8.121], [7.008, 11.11, 6.106], [3.62, 5.436, 2.364], [2.078, 11.852, 7.094], [12.562, 2.56, 4.968], [11.431, 2.451, 2.712], [10.174, 9.06, 8.8], [3.354, 8.322, 6.721], [12.415, 8.921, 11.264], [1.821, 13.484, 11.941], [7.064, 11.567, 9.885], [0.635, 11.637, 10.797]], "Ge": [[14.107, 12.745, 0.868], [6.34, 4.206, 4.739], [8.698, 0.805, 4.643], [1.872, 3.435, 7.876], [6.99, 4.995, 2.4], [7.073, 6.796, 0.453], [2.628, 0.002, 7.713], [4.286, 13.102, 12.233], [10.705, 3.544, 6.343], [10.827, 7.328, 12.432], [8.062, 9.247, 10.042], [10.873, 0.511, 7.765], [1.751, 8.876, 8.516], [4.404, 2.582, 5.153], [13.666, 11.817, 7.151], [2.912, 5.928, 5.922], [13.268, 4.001, 13.198], [6.429, 10.336, 2.038], [10.758, 13.611, 4.131], [10.311, 1.71, 13.247], [4.349, 11.835, 1.743], [3.459, 7.546, 13.762], [4.32, 3.978, 0.491], [2.533, 0.816, 10.074], [5.411, 12.851, 5.235], [7.551, 3.712, 12.696], [10.231, 3.529, 10.144], [1.47, 2.626, 2.029], [9.168, 10.02, 13.461], [10.51, 6.603, 8.738], [8.616, 3.231, 4.976], [11.443, 5.021, 11.763], [13.995, 9.852, 5.273], [8.715, 7.193, 5.003]], "Se": [[6.798, 6.099, 6.133], [4.583, 13.815, 0.415], [1.358, 1.574, 6.448], [13.582, 9.287, 7.861], [4.974, 0.069, 7.259], [5.156, 8.215, 1.345], [9.78, 3.992, 13.822], [6.631, 0.1, 3.621], [12.603, 5.95, 9.726], [13.672, 11.457, 2.973], [8.657, 5.162, 9.364], [0.768, 5.317, 7.051], [1.25, 2.838, 10.1], [3.431, 12.471, 3.871]], "Te": [[5.979, 9.305, 4.483], [8.857, 8.814, 1.751], [4.971, 5.67, 12.597], [4.392, 3.91, 7.633], [11.092, 12.97, 9.799], [11.28, 7.3, 0.884], [2.137, 10.524, 0.928], [1.877, 8.182, 4.538], [9.411, 0.116, 0.951], [11.128, 6.143, 6.218], [11.617, 10.888, 12.842], [8.337, 0.376, 7.228], [5.961, 8.181, 8.889], [1.771, 7.061, 10.417], [6.554, 2.675, 0.986], [7.55, 12.07, 13.31], [0.75, 0.307, 2.897], [4.978, 1.19, 10.963], [9.532, 4.868, 3.12], [8.7, 1.559, 11.143], [12.851, 1.48, 12.564], [13.284, 4.142, 1.776]]}}, "run_times": ["melt and quench on a learned NEP in LAMMPS, and an anneal on PET-MAD-S 1.6, 6 runs (100 atoms): 1,111 to 1,426 s each on 4 vCPUs (AMD EPYC).", "r²SCAN+rVV10 relaxation in VASP, 6 runs (100 atoms): 570 to 977 s each on 16 vCPUs (AMD EPYC, Intel Xeon).", "r²SCAN response to a field in VASP, 3 runs (100 atoms): 2,657 to 3,434 s each on 16 vCPUs (AMD EPYC, Intel Xeon).", "r²SCAN+rVV10 force constants in VASP, 3 runs (100 atoms): 436 to 949 s each on 16 vCPUs (AMD EPYC, Intel Xeon).", "r²SCAN+rVV10 elastic constants in VASP, 6 runs (100 atoms): 655 to 1,933 s each on 16 vCPUs (AMD EPYC, Intel Xeon).", "HSE06 levels in VASP, 4 runs (100 atoms): 160 to 225 s each on 16 vCPUs (AMD EPYC).", "r²SCAN optical spectrum in VASP, 4 runs (100 atoms): 485 to 836 s each on 16 vCPUs (AMD EPYC, Intel Xeon).", "r²SCAN response to a field in VASP, with no result: 72 s on 16 vCPUs (Intel Xeon)."]}